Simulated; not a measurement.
{"formula": "TiSn3O8", "space_group": "Immm", "property": "point defect", "of": {"defect": "interstitial Ti"}, "method": {"name": "r²SCAN supercell at one k-point, searched from several starting structures in PBEsol, relaxed in VASP, given its energies by single points in our DFT code, corrected for its size, and set against HSE06's band edges, with VASP's changes of energy in a larger supercell of 252 atoms", "program": "VASP 6.6.1 for the supercells' structures, with our DFT code for their energies, our DFT code for the band edges and the permittivity, and pydefect 0.10.1 for the correction", "known_error": "This sort of defect wasn't checked systematically, but donors' levels deeper than 0.1 eV were 0.4 eV from measured ones on average, and anion vacancies' 0.6 eV; formation energies were 0.5 eV off for Schottky and Frenkel pairs, nearly all in halides, and a like calculation of neutral oxygen vacancies was 0.8 eV off; those tests had no larger supercell. All those tests but the oxygen vacancies' had VASP's energies for the supercells, and not our DFT code's. The cells weren't relaxed again in our DFT code, which would usually change the energies only slightly. A capture's relaxation and emission peak are more sensitive to that."}, "notes": ["Charges from +4 to +2 were calculated, in a supercell of 96 atoms whose images lie 11.3 Å apart. There, at one mean-value k-point, away from Γ, VASP relaxed 19 defect structures with PBEsol, and then, with r²SCAN, the best at each charge that the defect held. A relaxation stops, often at its first step in the second functional, once it is predicted to gain under 4 meV more in the first or 8 meV in the second, and that gain is counted. One that runs out of steps may have up to 50 meV left. The size correction (after Kumagai and Oba) uses a static permittivity of 19 to 23 by axis.", "Where Ti has a partly filled d or f shell, its levels are less sure, since r²SCAN misplaces such a shell.", "The remaining notes are on the crystal's structure and ground state.", "The gap in r²SCAN is typically 20 to 30% too narrow, by our tests."], "caution": "Some of these results are doubtful; see the notes after them.", "values": {"host_band_gap_eV": 3.76, "stable_charges": [4, 3, 2, 1], "further_charges_may_be_stable": true, "transition_levels": [{"charges": "+4/+3", "above_valence_band_eV": 2.4, "below_conduction_band_eV": 1.36}, {"charges": "+3/+2", "above_valence_band_eV": 3.19, "below_conduction_band_eV": 0.57}, {"charges": "+2/+1", "above_valence_band_eV": null, "below_conduction_band_eV": null}], "formation_energy_with_fermi_level_at_valence_band_top_eV": {"+4": -7.39, "+3": -4.99, "+2": -1.8, "+1": null}, "formation_energy_with_fermi_level_in_mid_gap_eV": 0.13, "growth_for_these_energies": {"favours_the_defect": "most", "chemical_potentials_from_elements_at_0_K_eV": {"Ti": -4.37}, "in_equilibrium_with": ["the phases into which the crystal would decompose, in its place", "elemental Sn", "solid TiO₂ from the Materials Project"]}, "opposite_growth": {"chemical_potentials_from_elements_at_0_K_eV": {"Ti": -7.78}, "in_equilibrium_with": ["the phases into which the crystal would decompose, in its place", "O₂ gas at 1000 K and 1 bar", "solid SnO₂ from the Materials Project"], "adds_to_formation_energy_eV": 3.41}, "unpaired_electrons": {"+4": 0, "+3": 1, "+2": 0}, "capture_of_a_carrier": {"charge_before": 3, "captures": "hole", "zero_phonon_line_eV": 2.4, "relaxation_energy_eV": 1.16, "mean_phonon_energy_meV": 72, "huang_rhys_factor": 16.1, "classical_barrier_to_nonradiative_capture_eV": 0.33, "emission_peak_if_radiative_eV": 1.24, "emission_width_at_300_K_eV": 0.72}}, "structure": {"cell": {"a": 6.291, "b": 6.669, "c": 6.681}, "sites": [["Ti", "2a", 0, 0, 0], ["Sn", "2b", 0, 0.5, 0.5], ["Sn", "4f", 0.2492, 0.5, 0], ["O", "4g", 0, 0.2997, 0], ["O", "4h", 0, 0.1964, 0.5], ["O", "8m", 0.2392, 0, 0.1906]], "relaxed_in": "r²SCAN", "starting_structure": "an ordered model of a disordered alloy, made by putting other elements into a structure from the Materials Project or the Crystallography Open Database and relaxing it with the learned potential PET-OMat"}, "ground_state": {"method": "r²SCAN", "program": "our DFT code", "energy_above_hull_meV_per_atom": 28, "magnetic_order": "none"}, "notes_on_the_results": {"notes": ["Aligned by the mean electrostatic potential, HSE06's valence-band top lies 0.83 eV below r²SCAN's, and its conduction-band bottom 0.48 eV above r²SCAN's, whose gap is 2.46 eV with the supercell's settings. These values leave out spin–orbit coupling, which hardly changes the ground state's gap. Unless it is said below, a deep level stays put while those edges move, so its depth changes by that edge's shift.", "The formation energies and levels are from single points in our DFT code with r²SCAN, at the same k-point, on the structures that VASP relaxed: the perfect cell's and the defect's at charges of +4, +3 and +2. The elements' energies are our DFT code's too, as the chemical potentials are. The structures, the spins, the orbitals that decide which states count, the band masses, the changes in the larger supercell and the relaxation that follows a capture are VASP's. So are r²SCAN's own gap and band edges above, and the energy by which the perfect crystal traps a carrier, which therefore compares only roughly with the energies here.", "With r²SCAN, VASP also relaxed the states that are stable or nearly so in a larger supercell, of 252 atoms whose images lie 14.8 Å apart, and corrected them likewise. That changed their energies by +0.07 eV at +4, −0.01 eV at +3 and −0.19 eV at +2. The results include those changes, while the structures, the relaxation that follows a capture and any other state's energy are the first cell's. Counting from the valence-band top, the first cell alone gave (+4/+3) at 2.48 eV; (+3/+2) at 3.37 eV; (+2/+1) not settled; (+1/0) not settled. A still larger cell might move (+3/+2) by up to as much again, either way.", "The level (+2/+1) isn't settled: at a charge of +1, its electron might trap itself in so polar a crystal, and no distortion that would trap it was calculated. It isn't known whether the defect can turn negative.", "At a charge of +4, it has 6 O at 1.86 to 2.00 Å. At a charge of +3, with one unpaired electron and 92% of the atoms' spin on two Ti, it has 6 O at 1.90 to 2.08 Å. At a charge of +2, it has 4 O at 1.85 to 2.01 Å, and one Sn atom has moved 0.8 Å away from it.", "These energies put the crystal 28 meV per atom above its competing phases of other formulas, which is within the functional's error, so it is taken as level with them, which narrows the chemical potentials' range or fixes them. From its element at 0 K, whatever else that would form, it costs 4.37 eV less.", "At a charge of +3 the defect can capture a hole from the valence-band top, which frees 2.40 eV. The atoms then move, by 2.0 amu^½ Å in mass-weighted distance, and give 1.16 eV to phonons, so the emission peaks at 1.24 eV. Of that relaxation, 0.43 eV is the correction for the cell's size, mostly for the ions' polarisation beyond it. The motion and its forces are only those within the cell. By the forces that set off that motion, the phonons' mean energy is 72 meV, and so the Huang–Rhys factor is 16. That makes the band 0.68 eV wide at half its height in the cold, and 0.72 eV at 300 K. The two states' parabolas cross 0.33 eV up, which is the classical barrier to capture without light. Any error in HSE06's gap passes into these energies. Stiff modes rule the phonons' mean energy, so the Huang–Rhys factor is a lower bound. The hole is taken from its band's edge, though by this method it first traps itself in this crystal, by 0.26 eV, which would lower the zero-phonon line by as much. In our tests in GaN, this method's emission peaks were 0.15 to 0.9 eV too low.", "These further numbers aren't settled. With a calculated band mass of 0.73 free-electron masses, a hydrogen-like model would bind the electron at a charge of +1 by roughly 0.1 eV.", "Whether a charge more negative than +1 is stable isn't known, since that turns on an energy that this method can't give.", "These numbers aren't settled, and are only for information. With the Fermi level at the valence-band top, the formation energy came out at 1.86 eV or less at a charge of +1 and 5.60 eV or less at 0. A bound isn't a run's energy, but that of the next charge with a weakly bound carrier added.", "O₂ is taken as no richer than at 1000 K and 1 bar, and all else is at 0 K. With the Fermi level less than 1.85 eV above the valence-band top its energy is below zero, so it would form until it had pushed the Fermi level back.", "The size correction reaches 1.9 eV in the first supercell, so the energy at a charge of +4 is less sure. Each charge's spin was chosen in PBEsol, at a k-point that splits degenerate levels, so a higher one may be the true one. Only its likeliest places were calculated, so a lower one may have been missed. Only the nearest neighbours are listed, so longer bonds may be left out. In such a compound of Ti, HSE06's gap may be too wide as well as too narrow, and the levels' depths err with it. The edges' error also passes into the formation energies of charged states, and of those with a shallow or localised carrier."]}, "run_times": {"this_property": ["Our DFT code, r²SCAN single point, 5 runs: from 6 s (12 atoms, 4×4×4 k-mesh) to 4.2 min (97 atoms, 1 k-point, spin-polarised, charged cell) on 4 vCPUs (Intel Xeon), summing to 9.7 min.", "Our DFT code, HSE06 single point with band energies (12 atoms, 4×4×4 k-mesh, bands at 1 k-point): 25 s on 16 vCPUs (Intel Xeon).", "Our DFT code, r²SCAN single point with band energies (12 atoms, 5×5×5 k-mesh, bands at 4 k-points): 8 s on 4 vCPUs (Intel Xeon 6975P-C).", "Our DFT code, r²SCAN DFPT Γ-point phonons, permittivity and Born charges with their ground state (12 atoms, 108 k-points, further k-points of its own for the field's response): 29 s on 16 vCPUs (Intel Xeon).", "pydefect, finite-size charge corrections, 27 runs: 2 to 3 s each on 4 vCPUs (AMD EPYC), summing to 61 s.", "Its runs, timed or not, include those on the perfect crystal, and any on an element, but not those behind its hull of competing phases."]}}